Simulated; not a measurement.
{"formula": "PrMn6Sn6", "space_group": "Immm", "property": "Mössbauer parameters", "of": {"nucleus": "119Sn"}, "method": {"name": "r²SCAN", "program": "our DFT code", "known_error": "In our tests its isomer shifts missed 27 measured ones by 0.12 mm/s on average, and its splittings were typically a quarter off, and too large for tin(II)."}, "notes": ["The parameters are for atoms at rest. Velocities are for the γ ray of 23.87 keV. The splitting has the sign of eQVzz, for the excited level's tabulated quadrupole moment Q of −132 mb (Stone, IAEA, INDC(NDS)-0833, 2021). A site's number counts its element's sites in the structure's order.", "The hyperfine field rests on the calculated magnetic order, leaves out its orbital and dipolar parts, and isn't given as a value. At Sb in Pd₂MnSb it was 15% too large (Phys. Rev. C 13, OSTI 7362589).", "The isomer shift is against CaSnO₃ or SnO₂, from the density at the nucleus by a straight line that is fitted to the measured shifts of 27 sites. How well it ranks similar crystals hasn't been tested. Any hyperfine field from the 4f moments of Pr is left out.", "Spin–orbit coupling is left out, which can move the gradients at and beside Sn. In our tests it moved some heavy elements' by next to nothing, and Bi's in Bi₂Se₃ by over half.", "The gradients are those of the magnetic state, whose order, uneven filling of the orbitals or slight distortion can give a site a gradient or an asymmetry that the structure's symmetry forbids.", "Where the asymmetry is near 1, the signs and Vzz's axis say little.", "The remaining notes are on the crystal's structure and ground state.", "Pr is calculated as trivalent, with its 4f electrons held in the core, so their moment and levels are left out. Its PAW file is pslibrary's, regenerated with an added f projector that was set by agreement with VASP.", "A non-collinear magnetic order, of which none was calculated, may be lower.", "The ground state's values with spin–orbit coupling are our DFT code's without it, plus the changes that VASP finds in r²SCAN, since our DFT code can't add it with our PAW files that hold 4f electrons in the core.", "r²SCAN can give a metal moments that are too large, or that the real one lacks, and can choose the wrong order.", "r²SCAN's large moments on Mn made several metals' volumes over 5% too large in our tests."], "caution": "The crystal's structure or ground state is in some doubt; see the notes after the results.", "values": {"sites": {"Sn1": {"isomer_shift_mm_per_s": 2.05, "quadrupole_splitting_mm_per_s": 0.55, "Vzz_1e21_V_per_m2": -6.46, "asymmetry": 0.46, "Vzz_axis": "along b (along its bonds to Pr and Sn)", "contact_hyperfine_field_T": null}, "Sn2": {"isomer_shift_mm_per_s": 1.79, "quadrupole_splitting_mm_per_s": 0.74, "Vzz_1e21_V_per_m2": -8.71, "asymmetry": 0.39, "Vzz_axis": "along b", "contact_hyperfine_field_T": null}, "Sn3": {"isomer_shift_mm_per_s": 1.88, "quadrupole_splitting_mm_per_s": -1.48, "Vzz_1e21_V_per_m2": 17.5, "asymmetry": 0.39, "Vzz_axis": "along c", "contact_hyperfine_field_T": null}, "Sn4": {"isomer_shift_mm_per_s": 2.01, "quadrupole_splitting_mm_per_s": 1.42, "Vzz_1e21_V_per_m2": -17.2, "asymmetry": 0.02, "Vzz_axis": "along b", "contact_hyperfine_field_T": null}, "Sn5": {"isomer_shift_mm_per_s": 1.78, "quadrupole_splitting_mm_per_s": 0.85, "Vzz_1e21_V_per_m2": -10.2, "asymmetry": 0.2, "Vzz_axis": "along b", "contact_hyperfine_field_T": null}, "Sn6": {"isomer_shift_mm_per_s": 1.98, "quadrupole_splitting_mm_per_s": 1.46, "Vzz_1e21_V_per_m2": -15.9, "asymmetry": 0.83, "Vzz_axis": "along b", "contact_hyperfine_field_T": null}, "Sn7": {"isomer_shift_mm_per_s": 2.06, "quadrupole_splitting_mm_per_s": 1.73, "Vzz_1e21_V_per_m2": -20.2, "asymmetry": 0.43, "Vzz_axis": "along b", "contact_hyperfine_field_T": null}, "Sn8": {"isomer_shift_mm_per_s": 1.98, "quadrupole_splitting_mm_per_s": 0.45, "Vzz_1e21_V_per_m2": -5.35, "asymmetry": 0.29, "Vzz_axis": "along its bonds to Pr and Sn", "contact_hyperfine_field_T": null}}, "mean_isomer_shift_mm_per_s": 1.95}, "structure": {"cell": {"a": 5.781, "b": 9.138, "c": 29.627}, "sites": [["Pr", "2a", 0, 0, 0], ["Pr", "4j", 0.5, 0, 0.169], ["Mn", "4h", 0, 0.2539, 0.5], ["Mn", "8k", 0.25, 0.25, 0.25], ["Mn", "8l", 0, 0.2526, 0.166], ["Mn", "16o", 0.2509, 0.2477, 0.0835], ["Sn", "4g", 0, 0.3394, 0], ["Sn", "4i", 0, 0, 0.1121], ["Sn", "4i", 0, 0, 0.2238], ["Sn", "4i", 0, 0, 0.4459], ["Sn", "4j", 0.5, 0, 0.0559], ["Sn", "4j", 0.5, 0, 0.2793], ["Sn", "4j", 0.5, 0, 0.3935], ["Sn", "8l", 0, 0.1575, 0.3311]], "relaxed_in": "r²SCAN", "starting_structure": "a calculated one from the Materials Project"}, "ground_state": {"method": "r²SCAN", "program": "our DFT code", "energy_above_hull_meV_per_atom": 14, "magnetic_order_without_4f_moments": "ferrimagnetic", "kind_of_order_is_decided_in_this_method": false}, "notes_on_the_results": {"notes": ["At Sn1 the calculation gives a contact hyperfine field of +27.4 T, counted as positive along the crystal's net spin moment.", "At Sn2 the calculation gives a contact hyperfine field of −1.9 T, counted as positive along the crystal's net spin moment.", "At Sn3 the calculation gives a contact hyperfine field of −5.2 T, counted as positive along the crystal's net spin moment.", "At Sn4 the calculation gives a contact hyperfine field of −5.2 T, counted as positive along the crystal's net spin moment.", "At Sn5 the calculation gives a contact hyperfine field of −16.5 T, counted as positive along the crystal's net spin moment.", "At Sn6 the calculation gives a contact hyperfine field of −6.4 T, counted as positive along the crystal's net spin moment.", "At Sn7 the calculation gives a contact hyperfine field of −8.3 T, counted as positive along the crystal's net spin moment.", "At Sn8 the calculation gives a contact hyperfine field of +7.8 T, counted as positive along the crystal's net spin moment.", "By Löwdin's projections, Sn3's valence shell holds 1.49 s and 3.10 p electrons, of which the p orbital along the axis of Vzz holds 0.86 electrons, and the two across it 1.12 each on average; Sn4's valence shell holds 1.56 s and 2.96 p electrons, of which the p orbital along the axis of Vzz holds 1.19 electrons, and the two across it 0.89 each on average; Sn7's valence shell holds 1.58 s and 3.01 p electrons, of which the p orbital along the axis of Vzz holds 1.23 electrons, and the two across it 0.89 each on average. These counts move charge from anions to cations, so they compare only between sites with like neighbours, and to about 0.03 electron. In our tests such counts followed large changes of a gradient, but not always those of about 10%. In a few test crystals an s electron was worth about +3.6 mm/s of shift, and a p electron −0.4.", "The remaining notes are on the crystal's structure and ground state.", "The magnetic order is undecided, since the lowest states are too close to rank with confidence."]}, "run_times": {"this_property": ["Our DFT code, r²SCAN single point with electric field gradients, 2 runs (39 atoms, spin-polarised): 91 s (80 k-points) and 14 min (200 k-points) on 16 vCPUs.", "Our DFT code, r²SCAN single point (39 atoms, 120 k-points, spin-polarised): 9.6 min on 16 vCPUs (Intel Xeon).", "Together these used 6.6 vCPU-hours."]}}